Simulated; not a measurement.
{"formula": "Fe7Ni", "space_group": "I4/mmm", "property": "magnetic moments under pressure", "method": {"name": "r²SCAN, from cells of slightly less and more volume with the shape and atoms relaxed, at 0 K", "program": "dft", "known_error": "In our tests of r²SCAN on three strongly magnetic metals, the net moment's fall with pressure was within 12% of the measured one in two of them, but three times too small in YFe₂, and in 29 crystals whose d ln m/d ln V was 1 or more, another meta-GGA found no magnetic order in half, and typically differed by a factor of two in the rest."}, "notes": ["The remaining notes are on the crystal's structure and ground state.", "r²SCAN puts the magnetic metals Cr, Fe and Co too low in energy beside many of their compounds, so one that has been made can seem unstable, most of all where that element is among its competing phases.", "r²SCAN can give a metal moments that are too large, or that the real one lacks, and can choose the wrong order."], "structure": {"cell": {"a": 4.025, "c": 11.479}, "sites": [["Fe", "2a", 0, 0, 0], ["Fe", "4e", 0, 0, 0.2489], ["Fe", "8g", 0, 0.5, 0.1246], ["Ni", "2b", 0, 0, 0.5]], "relaxed_in": "r²SCAN", "starting_structure": "a calculated one from the Alexandria database"}, "values": {"log_moment_slope_with_log_volume": 0.48, "hydrostatic_bulk_modulus_GPa": 184}, "ground_state": {"method": "r²SCAN", "program": "dft", "energy_above_hull_meV_per_atom": 1, "magnetic_order": "ferromagnetic"}, "notes_on_the_results": {"notes": ["With 2% less and more volume (steps of 0.02 in ln V), and the shape and atoms relaxed, in the same magnetic order, the pressure changes by +3.89 and −3.48 GPa, which is a bulk modulus of 184 GPa. Each 1% of volume changes a by 0.33% and c by 0.35%.", "The integral of the spin density's size, which is 2.77 μB per atom, changes by −0.93% when squeezed and by +0.98% when stretched, so d ln m/d ln V is 0.48. The net moment changes by −0.139 and +0.153 μB per formula unit."]}, "run_times": {"this_property": ["r²SCAN relaxation in a fixed cell, 7 runs (8 atoms, 864 k-points, spin-polarised): from 10 s (2 steps) to 18 s (3 steps) on 16 vCPUs (AMD EPYC), summing to 94 s."]}}